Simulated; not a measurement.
{"formula": "LiInSn2Cl6", "space_group": "R3", "property": "band gap", "method": {"name": "HSE06, without phonons or spin–orbit coupling, but for the values that name the coupling", "program": "dft", "known_error": "In our tests on 31 oxides and halides of Zn, Cd, Ga, In, Ge, Sn or Sb, HSE06's gap was nearly always narrower than the measured one, by 0.55 eV on average."}, "notes": ["HSE06's band edges were sought on its k-mesh, at points where the ground state's bands lie at or near their edges, and where its own levels pointed to a narrower gap. So a place that symmetry doesn't fix is usually taken from those bands, and is only rough.", "The change that spin–orbit coupling makes to the gap is from HSE06 made self-consistent with it.", "If this is a halide perovskite, its gap with the coupling is far too narrow: in our tests by 0.5 eV with germanium, and in static cubic cells by 1.1 to 2.1 with tin and 1.5 with lead.", "Coordinates of k are in the reciprocal axes of the conventional cell."], "structure": {"cell": {"a": 6.875, "c": 20.762}, "sites": [["Li", "3a", 0, 0, 0], ["In", "3a", 0, 0, 0.4693], ["Sn", "3a", 0, 0, 0.1917], ["Sn", "3a", 0, 0, 0.6602], ["Cl", "9b", 0.0076, 0.3977, 0.5913], ["Cl", "9b", 0.0437, 0.7119, 0.7346]], "relaxed_in": "r²SCAN+rVV10", "starting_structure": "a calculated one from the Alexandria database"}, "values": {"band_gap_eV": 3.1, "gap_type": "indirect", "valence_top_at": "Γ", "conduction_bottom_at": "near k = (0.53, −0.34, 1.16)", "least_direct_gap_eV": 3.14, "least_direct_gap_at": "Γ", "band_gap_with_spin_orbit_eV": 3.01, "least_direct_gap_with_spin_orbit_eV": 3.05}, "ground_state": {"method": "r²SCAN+rVV10", "program": "dft", "energy_above_hull_meV_per_atom": 88, "band_gap_eV": 2.63, "band_gap_with_spin_orbit_eV": 2.54, "magnetic_order": "none"}, "run_times": {"this_property": ["HSE06 single point with band energies, 2 runs (10 atoms): 20 s (16 k-points, bands at 2 k-points) and 46 s (50 k-points, bands at 3 k-points) on 16 vCPUs (Intel Xeon).", "HSE06+SOC single point with band energies (10 atoms, 16 k-points, bands at 2 k-points): 2.9 min on 16 vCPUs (Intel Xeon).", "Together these used 65 vCPU-minutes."]}}